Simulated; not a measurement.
{"formula": "Pd2IrTe6", "space_group": "C2/m", "property": "relaxed structure and formation energy", "method": {"name": "r²SCAN+rVV10", "program": "dft", "known_error": "On layered crystals in our tests, it missed measured formation enthalpies by 0.08 eV per atom and volumes by 1.9% on average. Its competing phases and elements may have used any of our builds. Put on one zero, their energies agreed within 0.13 meV per atom in nine of ten, but about one magnetic run in fifty ended in another state."}, "notes": ["DFT took every step of the relaxation. No distortion of lower symmetry was looked for, except any that an order of spins or orbitals brings, so the crystal may be unstable against one.", "The values with spin–orbit coupling rest on a further run, with no atom moved. All the others leave it out.", "The hull is built from a list of measured and predicted phases of these elements, in the same method. Most of those were relaxed by a learned potential and then loosely by DFT, which in a few left the potential's cell as it was.", "In our tests the cohesive energies of 22 transition metals missed by 0.4 eV per atom on average, and a compound carries its elements' errors in proportion.", "The states at the Fermi level are averaged over about 0.1 eV.", "A label such as Te1 counts that element's sites, in the structure's order.", "The formation energy is relative to fcc Pd (ferromagnetic in r²SCAN+rVV10, unlike the real metal; the moments lower that metal by about 10 meV per Pd atom), fcc Ir and trigonal Te."], "values": {"formation_energy_eV_per_atom": -0.28, "energy_above_hull_meV_per_atom": 72, "cohesive_energy_eV_per_atom": 3.78, "band_gap_eV": 0.0, "states_at_fermi_level_per_eV_per_atom": 0.4, "unenhanced_sommerfeld_coefficient_mJ_per_K2_per_mol_of_atoms": 0.93, "density_g_per_cm3": 8.07, "volume_Å3_per_atom": 26.76, "magnetic_order": "none", "formation_energy_with_spin_orbit_eV_per_atom": -0.277, "band_gap_with_spin_orbit_eV": 0.0, "states_at_fermi_level_with_spin_orbit_per_eV_per_atom": 0.4, "dimensions_of_bonding": 2, "is_polar": false, "nearest_neighbours_Å": {"Ir–Te": 2.64, "Pd–Te": 2.67}, "neighbours": {"Pd": "6 Te (1 at 2.67, 1 at 2.69 and 4 at 2.70 Å) [PdTe₆ octahedron, angles 83 to 97°]", "Ir": "6 Te (2 at 2.64 and 4 at 2.66 Å) [IrTe₆ octahedron, angles 81 to 99°]", "Te1": "1 Ir at 2.64 Å and 2 Pd at 2.70 Å", "Te2": "3 Pd (1 at 2.69 and 2 at 2.70 Å)", "Te3": "2 Ir at 2.66 Å and 1 Pd at 2.67 Å"}, "shortest_distances_of_other_pairs_Å": {"Pd–Ir": 3.97, "Pd–Pd": 4.0}, "lowest_mixture_of_other_formulas": [{"formula": "PdIrTe4", "space_group": "P2/m", "share_of_atoms": 0.667, "formation_energy_eV_per_atom": -0.348, "structure_is_by_analogy": true}, {"formula": "PdTe2", "space_group": "P-3m1", "share_of_atoms": 0.333, "formation_energy_eV_per_atom": -0.349, "structure_is_from": "the Materials Project"}], "energy_above_that_mixture_meV_per_atom": 69}, "structure": {"cell": {"a": 17.446, "b": 4.036, "c": 6.92, "beta": 98.64}, "sites": [["Pd", "4i", 0.333, 0, 0.6702], ["Ir", "2a", 0, 0, 0], ["Te", "4i", 0.1528, 0, 0.0668], ["Te", "4i", 0.1775, 0, 0.5926], ["Te", "4i", 0.4876, 0, 0.7469]], "relaxed_in": "r²SCAN+rVV10", "before_relaxation": {"source": "a calculated one from the Alexandria database", "space_group": "C2/m", "cell": {"a": 19.459, "b": 4.118, "c": 6.627, "beta": 101.59}, "sites": [["Pd", "4i", 0.3328, 0, 0.6751], ["Ir", "2a", 0, 0, 0], ["Te", "4i", 0.1395, 0, 0.0509], ["Te", "4i", 0.1899, 0, 0.601], ["Te", "4i", 0.4747, 0, 0.7347]]}}, "notes_on_the_results": {"notes": ["Through its 6 Te, Pd shares edges with 4 Pd and 2 Ir. Through its 6 Te, Ir shares edges with 4 Pd and 2 Ir.", "The strongest bonds, judged by their lengths, form layers, and the shortest contact between those is Te–Te at 3.37 Å.", "The crystal lies 72 meV per atom above another structure of this formula, one built by analogy with a form of Pd₂AuTe₆, in space group P-31m. That structure has a formation energy of −0.351 eV per atom and 24.6 Å³ per atom, and is listed with 9 atoms in its primitive cell. On its own mesh of k-points, that structure's gap is zero in r²SCAN+rVV10.", "No lower state came from starting with parallel spins."]}, "run_times": {"relaxation_and_ground_state": ["The learned potential PET-MAD, first guess at the structure, which DFT may not use (9 atoms): 9 s on 4 vCPUs (Intel Xeon).", "r²SCAN+rVV10 single point, 4 runs (9 atoms): from 10 s (36 k-points, spin-polarised) to 20 s (144 k-points, light settings) on 4 vCPUs, summing to 62 s.", "r²SCAN+rVV10 single point, 4 runs (9 atoms, spin-polarised, light settings): from 8 s (150 k-points) to 14 s (144 k-points) on 16 vCPUs, summing to 41 s.", "r²SCAN+rVV10 relaxation, 6 runs (9 atoms): from 10 s (64 k-points, 6 steps) to 41 s (392 k-points, 7 steps) on 16 vCPUs, summing to 2.2 min.", "r²SCAN+rVV10 single point with band energies (9 atoms, 200 k-points, bands at 264 k-points): 29 s on 16 vCPUs (Intel Xeon).", "r²SCAN+rVV10 single point with density of states (9 atoms, 100 k-points, 800-point k-mesh for the density of states): 27 s on 16 vCPUs (Intel Xeon).", "r²SCAN+rVV10+SOC single point with density of states (9 atoms, 100 k-points, 800-point k-mesh for the density of states): 72 s on 16 vCPUs (Intel Xeon).", "Together these used 84 vCPU-minutes."]}}